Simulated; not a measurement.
{"formula": "PdTcI6", "space_group": "C2/m", "property": "magnetic ground state among collinear orders", "method": {"name": "r²SCAN+rVV10", "program": "dft", "known_error": "On insulators without a U in our tests, it told rightly whether a magnet has a net moment or is an antiferromagnet in 124 of 135, missed measured ordered moments by 0.4 μB on average, and gave an order to 9 of 22 that really have none. Its competing phases and elements may have used any of our builds. Put on one zero, their energies agreed within 0.13 meV per atom in nine of ten, but about one magnetic run in fifty ended in another state."}, "notes": ["The moments are spins alone, and a site's is that within a sphere whose radius is about 0.4 of its atom's shortest bond. That holds only a third to three quarters of a 4d or 5d ion's spin.", "A label such as I1 counts that element's sites, in the structure's order.", "The values with spin–orbit coupling rest on a further run, with no atom moved and the spins started along c. All the others leave it out.", "Without a U, the gap in r²SCAN+rVV10 of a compound with moments on an open d shell can be several times too narrow."], "caution": "Some of these results are doubtful; see the notes after them.", "structure": {"cell": {"a": 7.191, "b": 11.561, "c": 7.241, "beta": 114.75}, "sites": [["Pd", "2a", 0, 0, 0], ["Tc", "2d", 0, 0.5, 0.5], ["I", "4i", 0.2791, 0, 0.7229], ["I", "8j", 0.2371, 0.1615, 0.2423]], "relaxed_in": "r²SCAN+rVV10", "starting_structure": "a calculated one from the Alexandria database"}, "values": {"magnetic_order": "antiferromagnetic", "kind_of_order_is_decided_in_this_method": true, "net_moment_μB_per_formula_unit": 0.0, "site_moments_μB": {"Tc": [2.19, -2.19], "I1": [0.07, -0.07]}, "with_spin_orbit": {"sizes_of_spin_moments_μB": {"Tc": 2.17}}, "without_it_on_the_same_k_points": {"sizes_of_spin_moments_μB": {"Tc": 2.19}}, "list_of_orders": [{"order": "the ground state's order (spins opposed in half of the Tc–Tc pairs at 6.80 Å and none at 7.25 Å)", "energy_meV_per_magnetic_atom": -20}, {"order": "spins opposed in half of the Tc–Tc pairs at 6.80 Å and all at 7.25 Å", "energy_meV_per_magnetic_atom": -18.5}, {"order": "spins opposed in none of the Tc–Tc pairs at 6.80 Å and all at 7.25 Å", "energy_meV_per_magnetic_atom": -18.3}, {"order": "spins opposed in all of the Tc–Tc pairs at 6.80 Å and all at 7.25 Å", "energy_meV_per_magnetic_atom": -17.9}, {"order": "parallel spins", "energy_meV_per_magnetic_atom": 0}]}, "ground_state": {"method": "r²SCAN+rVV10", "program": "dft", "energy_above_hull_meV_per_atom": 37}, "notes_on_the_results": {"notes": ["By their coarse meshes of k-points, the list's energies can be several meV off.", "Spins are opposed in half of the Tc–Tc pairs at 6.81 Å and in all at 7.19 Å. The spins form alternating (110) layers, 5.7 Å apart. With its spins parallel, the net moment is 3.00 μB per formula unit, which counts the spin outside the spheres too.", "This is the lowest state found from seven collinear starts. The list's distances and energies, per Tc, are from rougher runs with fewer k-points, on the structure relaxed from parallel spins. With the two compared states relaxed and with the full k-points, this state lies 20 meV per Tc below parallel spins. The list leaves out further states, from +0.2 up.", "By our own fit to the orders' energies, the couplings compete. So a non-collinear order, which this search leaves out, may be lower."]}}